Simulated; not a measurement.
{"formula": "Rb4Ag3Cl10", "space_group": "I4/mmm", "property": "orbital make-up of the electronic states", "method": {"name": "r²SCAN+rVV10, with Löwdin's projections of the states", "program": "our DFT code", "known_error": "In our tests on 61 crystals, our DFT code and VASP agreed within 0.05 eV on a centre and 1 point on a share nine times in ten, but another choice of orbitals often changes a share by 10 to 60% of itself, and typically moves a centre by 0.1 eV, or by 0.3 for an early metal's d and 0.7 for a metal's p."}, "notes": ["Our DFT code projects the states on free atoms' orbitals, made orthogonal by Löwdin's method, and our own script averages over energy, so counts and shares are approximate.", "A shell's centre is the mean energy of the middle 80% of its filled states, over all its element's atoms, and its marks are the means around their 10% and 90% points. Its count includes its share of the bonds, so a formally empty shell has one too.", "Energies are from the Fermi level, and states are counted down to −12 eV, or −17 for Rb 4p and Cl 3p. A shell may have gaps between its marks, so its centre is a mean and needn't be a level. Weight in a distant band can pull a mark far out, and the centre too.", "Densities of states are of both spins, and are converged to about 5%, except beside narrow peaks and in dips. Those at the Fermi level are averaged over about 0.1 eV, so beside a steep edge they take in its tail.", "The empty d shell of Rb isn't projected on, though those of Ca, Sr and Ba are. So the other atoms' figures take in part of that weight, and can read up to about a fifth higher than they would beside one of those three.", "The rest of the states lies in shells that aren't named, such as most elements' outer s, or in no orbital, as between the atoms. Most metals' empty p shells aren't projected on, so their neighbours' counts and shares take in part of that weight.", "These states are calculated without spin–orbit coupling, which would split Rb 4p."], "caution": "The crystal's structure or ground state is in some doubt; see the notes after the results.", "values": {"filled_shells": {"Rb 4p": {"electrons_per_atom": 6.0, "centre_eV": -9.52, "lower_mark_eV": -9.6, "upper_mark_eV": -9.5}, "Ag 4d": {"electrons_per_atom": 9.5, "centre_eV": -3.62, "lower_mark_eV": -5.1, "upper_mark_eV": -1.5}, "Cl 3p": {"electrons_per_atom": 5.6, "centre_eV": -2.32, "lower_mark_eV": -4.7, "upper_mark_eV": -1.2}}, "states_at_the_fermi_level_per_eV_per_atom": 0.26, "mean_states_per_eV_per_atom_in_ranges_from_the_fermi_level": {"−1.5 to 0 eV": 0.59, "−0.3 to 0 eV": 0.26, "0 to 0.3 eV": 0.24, "0 to 1.5 eV": 0.12}, "shares_at_the_fermi_level_percent": {"Cl 3p": 62, "Ag 4d": 34, "the rest": 3}, "states_at_the_fermi_level_per_eV_per_atom_of_its_element": {"Ag 4d": 0.5, "Cl 3p": 0.27}}, "structure": {"cell": {"a": 5.044, "c": 36.155}, "sites": [["Rb", "4e", 0, 0, 0.3002], ["Rb", "4e", 0, 0, 0.4318], ["Ag", "2a", 0, 0, 0], ["Ag", "4e", 0, 0, 0.1399], ["Cl", "4c", 0, 0.5, 0], ["Cl", "4e", 0, 0, 0.0694], ["Cl", "4e", 0, 0, 0.2109], ["Cl", "8g", 0, 0.5, 0.1371]], "relaxed_in": "r²SCAN+rVV10", "starting_structure": "a calculated one from the Alexandria database"}, "ground_state": {"method": "r²SCAN+rVV10", "program": "our DFT code", "energy_above_hull_meV_per_atom": 4, "magnetic_order": "none"}, "notes_on_the_results": {"notes": ["Within 1.5 eV of the Fermi level the density of states, per eV and atom and averaged over about 0.1 eV, is highest (2.24) at the lower end of that range. Within 1.5 eV of the Fermi level it is lowest (0.000) at the upper end of that range.", "The remaining notes are on the crystal's structure and ground state.", "By the formula's charges, there are holes on its Ag or its anions, which r²SCAN+rVV10 may spread too far. So the real crystal may have moments or a gap, as most other salts with such holes do in our calculations."]}, "run_times": {"this_property": ["Our DFT code, r²SCAN+rVV10 single point with density of states (17 atoms, 7×7×7 k-mesh, 13×13×13 k-mesh for the density of states): 2.2 min on 16 vCPUs (Intel Xeon)."]}}